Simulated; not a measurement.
{"formula": "C8H9BrN2O4", "space_group": "P-1", "property": "electric field gradients and quadrupole couplings", "method": {"name": "r²SCAN+rVV10", "program": "dft", "known_error": "In our tests on 74 crystals, 83 quadrupole couplings of various elements lay typically 10% from the measured ones, and within 25% four times in five, though small ones can be far off."}, "notes": ["The gradients are for atoms at rest. Vzz is the tensor's principal value of largest size. A coupling is the size of eQVzz/h, for the isotope's tabulated quadrupole moment Q (Stone, IAEA, INDC(NDS)-0833, 2021). A site's number counts its element's sites in the structure's order.", "Our tests had no ²H, and no ¹⁴N in a molecule. Where water or a CH₃, NH₃ or NH₄ group turns, a measured coupling is an average, and can be far smaller.", "The remaining notes are on the crystal's structure and ground state.", "In a crystal of molecules, the gap in r²SCAN+rVV10 was typically 35 to 45% narrower than by G₀W₀ in our tests."], "caution": "Some of these results are doubtful; see the notes after them.", "structure": {"cell": {"a": 7.32, "b": 7.493, "c": 9.236, "alpha": 98.13, "beta": 105.99, "gamma": 92.45}, "sites": [["C", "2i", 0.0107, 0.204, 0.0983], ["C", "2i", 0.0156, 0.3006, 0.8805], ["C", "2i", 0.0986, 0.2021, 0.6429], ["C", "2i", 0.1031, 0.3604, 0.766], ["C", "2i", 0.171, 0.7127, 0.1161], ["C", "2i", 0.1772, 0.7727, 0.9774], ["C", "2i", 0.3409, 0.7946, 0.9209], ["C", "2i", 0.4517, 0.8464, 0.7127], ["H", "2i", 0.0251, 0.4675, 0.715], ["H", "2i", 0.0471, 0.85, 0.4216], ["H", "2i", 0.0696, 0.1587, 0.2061], ["H", "2i", 0.1737, 0.0903, 0.6877], ["H", "2i", 0.2507, 0.4142, 0.8218], ["H", "2i", 0.2662, 0.2381, 0.0359], ["H", "2i", 0.3911, 0.8808, 0.5998], ["H", "2i", 0.4427, 0.0459, 0.2176], ["H", "2i", 0.4838, 0.2816, 0.2966], ["O", "2i", 0.2163, 0.4102, 0.5156], ["O", "2i", 0.2309, 0.1251, 0.4433], ["O", "2i", 0.2944, 0.8293, 0.777], ["O", "2i", 0.4945, 0.2195, 0.0064], ["N", "2i", 0.122, 0.2471, 0.0121], ["N", "2i", 0.1895, 0.2513, 0.5254], ["Br", "2i", 0.3717, 0.6495, 0.2697]], "relaxed_in": "r²SCAN+rVV10", "starting_structure": "a measured one from the Crystallography Open Database"}, "values": {"sites": {"C1": {"Vzz_1e21_V_per_m2": -2.23, "asymmetry": 0.17}, "C2": {"Vzz_1e21_V_per_m2": -1.62, "asymmetry": 0.94}, "C3": {"Vzz_1e21_V_per_m2": 4.06, "asymmetry": 0.12}, "C4": {"Vzz_1e21_V_per_m2": -1.34, "asymmetry": 0.81}, "C5": {"Vzz_1e21_V_per_m2": 3.01, "asymmetry": 0.43}, "C6": {"Vzz_1e21_V_per_m2": -0.42, "asymmetry": 0.29}, "C7": {"Vzz_1e21_V_per_m2": -3.32, "asymmetry": 0.86}, "C8": {"Vzz_1e21_V_per_m2": 5.06, "asymmetry": 0.03}, "H1": {"Vzz_1e21_V_per_m2": 2.72, "asymmetry": 0.03, "isotope": "2H", "quadrupole_coupling_size_MHz": 0.188, "highest_NQR_line_MHz": 0.142}, "H2": {"Vzz_1e21_V_per_m2": 2.64, "asymmetry": 0.08, "isotope": "2H", "quadrupole_coupling_size_MHz": 0.182, "highest_NQR_line_MHz": 0.14}, "H3": {"Vzz_1e21_V_per_m2": 2.88, "asymmetry": 0.09, "isotope": "2H", "quadrupole_coupling_size_MHz": 0.199, "highest_NQR_line_MHz": 0.154}, "H4": {"Vzz_1e21_V_per_m2": 2.65, "asymmetry": 0.08, "isotope": "2H", "quadrupole_coupling_size_MHz": 0.183, "highest_NQR_line_MHz": 0.141}, "H5": {"Vzz_1e21_V_per_m2": 2.69, "asymmetry": 0.04, "isotope": "2H", "quadrupole_coupling_size_MHz": 0.186, "highest_NQR_line_MHz": 0.141}, "H6": {"Vzz_1e21_V_per_m2": 2.87, "asymmetry": 0.16, "isotope": "2H", "quadrupole_coupling_size_MHz": 0.198, "highest_NQR_line_MHz": 0.157}, "H7": {"Vzz_1e21_V_per_m2": 2.77, "asymmetry": 0.1, "isotope": "2H", "quadrupole_coupling_size_MHz": 0.191, "highest_NQR_line_MHz": 0.148}, "H8": {"Vzz_1e21_V_per_m2": 2.73, "asymmetry": 0.08, "isotope": "2H", "quadrupole_coupling_size_MHz": 0.189, "highest_NQR_line_MHz": 0.146}, "H9": {"Vzz_1e21_V_per_m2": 2.72, "asymmetry": 0.08, "isotope": "2H", "quadrupole_coupling_size_MHz": 0.188, "highest_NQR_line_MHz": 0.145}, "O1": {"Vzz_1e21_V_per_m2": -23.1, "asymmetry": 0.5, "isotope": "17O", "quadrupole_coupling_size_MHz": 14.3, "highest_NQR_line_MHz": 4.1}, "O2": {"Vzz_1e21_V_per_m2": -22.0, "asymmetry": 0.65, "isotope": "17O", "quadrupole_coupling_size_MHz": 13.6, "highest_NQR_line_MHz": 3.81}, "O3": {"Vzz_1e21_V_per_m2": 15.7, "asymmetry": 0.45, "isotope": "17O", "quadrupole_coupling_size_MHz": 9.74, "highest_NQR_line_MHz": 2.82}, "O4": {"Vzz_1e21_V_per_m2": -13.9, "asymmetry": 0.26, "isotope": "17O", "quadrupole_coupling_size_MHz": 8.62, "highest_NQR_line_MHz": 2.55}, "N1": {"Vzz_1e21_V_per_m2": -3.77, "asymmetry": 0.61, "isotope": "14N", "quadrupole_coupling_size_MHz": 1.86, "highest_NQR_line_MHz": 1.68}, "N2": {"Vzz_1e21_V_per_m2": -3.35, "asymmetry": 0.17, "isotope": "14N", "quadrupole_coupling_size_MHz": 1.65, "highest_NQR_line_MHz": 1.31}, "Br": {"Vzz_1e21_V_per_m2": 77.6, "asymmetry": 0.1, "Vzz_axis": "towards a neighbouring C", "isotope": "79Br", "quadrupole_coupling_size_MHz": 579, "highest_NQR_line_MHz": 290}}}, "ground_state": {"method": "r²SCAN+rVV10", "program": "dft", "energy_above_hull_meV_per_atom": 383, "magnetic_order": "none"}, "notes_on_the_results": {"notes": ["By Löwdin's projections, Br's p orbital along the axis of Vzz holds 1.18 electrons, and the two across it 1.94 each on average. These counts move charge from anions to cations, so they compare only between sites with like neighbours, and to about 0.03 electron. In our tests such counts followed large changes of a gradient, but not always those of about 10%.", "Where the asymmetry is near 1, Vzz's sign and axis say little."]}, "run_times": {"this_property": ["r²SCAN+rVV10 single point with electric field gradients (48 atoms, 96 k-points): 24 s on 16 vCPUs (AMD EPYC).", "r²SCAN+rVV10 single point (48 atoms, 96 k-points): 35 s on 16 vCPUs (AMD EPYC).", "Together these used 16 vCPU-minutes."]}}